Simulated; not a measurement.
{"formula": "Rb4KF5", "space_group": "I4/m", "property": "spin–orbit splittings at the band edges", "method": {"name": "r²SCAN with spin–orbit coupling", "program": "dft", "known_error": "In our tests on 11 semiconductors with no atom heavier than tellurium, r²SCAN's split-off energies were typically 5% under the measured ones (in Carrier and Wei, arXiv:cond-mat/0403409), while its gaps are usually too narrow, and its spin splittings have had only one test against measurement (Sakano et al., arXiv:1205.3005)."}, "notes": ["The bands, and so the gap, were made self-consistent with spin–orbit coupling, with no atom moved.", "The crystal has an inversion, which with time reversal keeps every level twofold, so no band's spins are split.", "Coordinates of k are in the reciprocal axes of the conventional cell.", "The remaining notes are on the crystal's structure and ground state.", "The gap of a halide in r²SCAN is typically 25 to 35% too narrow, by our tests."], "structure": {"cell": {"a": 8.812, "c": 5.583}, "sites": [["Rb", "8h", 0.2011, 0.4017, 0], ["K", "2a", 0, 0, 0], ["F", "2b", 0, 0, 0.5], ["F", "8h", 0.0962, 0.7099, 0]], "relaxed_in": "r²SCAN", "starting_structure": "a calculated one, made by putting other elements into a structure from the Materials Project or the Crystallography Open Database and relaxing it with the learned potential PET-OMat"}, "values": {"r²SCAN_gap_without_the_coupling_eV": 6.43, "r²SCAN_gap_with_the_coupling_eV": 6.42, "valence_top_at": "zone-boundary point k = (1, 0, 0)", "conduction_bottom_at": "Γ", "valence_spin_splitting_meV": 0, "valence_spin_splitting_coefficient_α_eV_Å": 0, "conduction_spin_splitting_meV": 0, "conduction_spin_splitting_coefficient_α_eV_Å": 0}, "ground_state": {"method": "r²SCAN", "program": "dft", "energy_above_hull_meV_per_atom": 5, "magnetic_order": "none"}, "notes_on_the_results": {"notes": ["Without the coupling, neither edge is a threefold level that lies clear of the other bands, so no split-off energy is given."]}, "run_times": {"this_property": ["r²SCAN+SOC single point with band energies (10 atoms, 45 k-points, with a search for the band edges over many further k-points): 11 s on 16 vCPUs (AMD EPYC)."]}}